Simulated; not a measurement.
{"formula": "NaAg2NpCl8", "space_group": "P-1", "property": "band gap", "method": {"name": "HSE06, without phonons or spin–orbit coupling", "program": "dft", "known_error": "We have no test on such magnets, and in our tests on four magnetic dioxides of actinides HSE06 missed the measured gap by 0.3 eV on average."}, "notes": ["The least direct gap is taken within one spin.", "HSE06 with spin–orbit coupling isn't set up here for magnets.", "Spin–orbit coupling, which is left out, splits a partly filled f shell, and may change this gap markedly.", "Coordinates of k are in the reciprocal axes of the conventional cell.", "The remaining notes are on the crystal's structure and ground state.", "A partly filled 5f shell has several states in r²SCAN, and a calculation can end in one that is up to 0.1 eV per atom above the lowest, with another gap and another ranking of the magnetic orders.", "The ground state's moments on neptunium are the spins alone, without the orbital moments that spin–orbit coupling brings. The real moments on neptunium, and their order, may be quite different, or they may vanish.", "Without a U, r²SCAN+rVV10 can turn an insulating oxide or halide with moments into a metal.", "r²SCAN+rVV10 can give a metal moments that are too large, or that the real one lacks, and can choose the wrong order."], "caution": "The crystal's structure or ground state is in some doubt; see the notes after the results.", "values": {"band_gap_eV": 0.48, "gap_type": "indirect", "valence_top_at": "zone-boundary point k = (0.5, −0.5, 0.5)", "conduction_bottom_at": "zone-boundary point k = (0, 0.5, 0)", "least_direct_gap_eV": 0.69, "least_direct_gap_at": "zone-boundary point k = (0.5, −0.5, 0)", "band_gap_with_spin_orbit_eV": null}, "structure": {"cell": {"a": 6.334, "b": 6.384, "c": 8.395, "alpha": 109.59, "beta": 89.25, "gamma": 103.96}, "sites": [["Na", "1a", 0, 0, 0], ["Ag", "2i", 0.5275, 0.7077, 0.1856], ["Np", "1b", 0, 0, 0.5], ["Cl", "2i", 0.0821, 0.7265, 0.2061], ["Cl", "2i", 0.1321, 0.7903, 0.6776], ["Cl", "2i", 0.3957, 0.2467, 0.5176], ["Cl", "2i", 0.4274, 0.2627, 0.092]], "relaxed_in": "r²SCAN+rVV10", "starting_structure": "a calculated one from the Alexandria database"}, "ground_state": {"method": "r²SCAN+rVV10", "program": "dft", "energy_above_hull_meV_per_atom": 59, "band_gap_eV": 0.0, "band_gap_with_spin_orbit_eV": 0.0, "magnetic_order": "ferromagnetic", "kind_of_order_is_decided_in_this_method": false}, "notes_on_the_results": {"notes": ["Both edges belong to the majority spin.", "The remaining notes are on the crystal's structure and ground state.", "The crystal's relaxation moved far from the starting structure.", "The magnetic order is undecided, since the lowest states are too close to rank with confidence.", "The ground state's Fermi level lies about 0.3 eV below a gap of about 1.2 eV, with 1 hole between them for every 12 atoms. r²SCAN puts the filled 5f levels of neptunium too high and the empty ones too low, which can close a gap, and then makes its magnetic order unreliable."]}, "run_times": {"this_property": ["HSE06 single point with band energies, 3 runs (12 atoms, 60 k-points, spin-polarised): from 8.7 min (bands at 8 k-points) to 17 min (bands at 7 k-points) on 32 vCPUs, summing to 42 min.", "PBEsol+U single point, with its SCF unconverged (12 atoms, 12 k-points, spin-polarised): 24 s on 4 vCPUs (AMD EPYC).", "PBEsol+U single point, 2 runs (12 atoms, 12 k-points, spin-polarised): 7 to 61 s each on 4 vCPUs (AMD EPYC).", "PBEsol+U search for the lowest filling of the orbitals (12 atoms, 12 k-points, spin-polarised, light settings): 57 s on 4 vCPUs (AMD EPYC).", "Together these used 23 vCPU-hours."]}}